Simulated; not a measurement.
{"formula": "LiBaGaO3", "space_group": "Cmcm", "property": "effective masses", "method": {"name": "r²SCAN without spin–orbit coupling or phonons, as the bare bands' conductivity masses, averaged over each edge's carriers at 300 K", "program": "The DFT code and BoltzTraP2 26.3.1", "known_error": "In our tests against HSE06 with spin–orbit coupling, r²SCAN's mean masses were 8% off for the electrons of 12 semiconductors and 13% off for the holes of nine, which were mostly too light."}, "notes": ["A carrier's mass is the harmonic mean over directions.", "The distance to the next band is the least at one k-point, among the states within 0.1 eV of the edge.", "Values are capped at 50 mₑ. A heavier mass is only rough, and the interpolation's noise can make it far too light.", "Coordinates of k are in the reciprocal axes of the conventional cell.", "The remaining notes are on the crystal's structure and ground state.", "The gap in r²SCAN is typically 20 to 30% too narrow, by our tests."], "values": {"electron_mass_mₑ": 0.56, "electron_masses_by_direction_mₑ": {"along c": 0.48, "along a": 0.52, "along b": 0.76}, "electron_density_of_states_mass_mₑ": 0.64, "effective_density_of_conduction_states_at_300_K_per_cm3": 1.3e+19, "conduction_bottom_at": "zone-boundary point k = (0, 1, 0)", "distance_to_the_next_conduction_band_eV": 0.69, "hole_mass_mₑ": 1.2, "hole_masses_by_direction_mₑ": {"along c": 0.5, "along a": 2.0, "along b": "over 50"}, "hole_density_of_states_mass_mₑ": 6.1, "effective_density_of_valence_states_at_300_K_per_cm3": 3.8e+20, "valence_top_at": "Γ", "distance_to_the_next_valence_band_eV": 0.0}, "structure": {"cell": {"a": 5.522, "b": 10.061, "c": 5.452}, "sites": [["Li", "4c", 0, 0.07, 0.25], ["Ba", "4c", 0, 0.7749, 0.25], ["Ga", "4c", 0, 0.4492, 0.25], ["O", "4c", 0, 0.2631, 0.25], ["O", "8e", 0.2629, 0, 0]], "relaxed_in": "r²SCAN", "starting_structure": "a calculated one from the Alexandria database"}, "ground_state": {"method": "r²SCAN", "program": "dft", "energy_above_hull_meV_per_atom": 32, "magnetic_order": "none"}, "notes_on_the_results": {"notes": ["The valence band comes within 0.02 eV of its top at the zone-boundary point k = (0, 1, 0) too.", "Holes, whose edge lies at Γ: 0.50 mₑ along c, 2.04 along a and over 190 along b, with a harmonic mean of 1.20. Their band comes within 0.02 eV of that edge at the zone-boundary point k = (0, 1, 0), where the gap counts as direct. Their density-of-states mass, with all bands and valleys, is 6.11 mₑ. At the edge's own wavevector, the next band lies 0.03 eV lower. Among the states within 0.1 eV of the edge, that vertical distance falls to zero."]}, "run_times": {"this_property": ["r²SCAN single point with band energies (12 atoms, 72 k-points, bands at 69 k-points): 17 s on 4 vCPUs (Intel Xeon).", "r²SCAN single point with band energies, 5 runs (12 atoms, 72 k-points): from 10 s (bands at 265 k-points) to 18 s (bands at 320 k-points) on 16 vCPUs (Intel Xeon), summing to 66 s.", "BoltzTraP2, band interpolation and Boltzmann transport (12 atoms, 3 bands, 839 irreducible k-points): 32 s on 4 vCPUs (AMD EPYC).", "Together these used 21 vCPU-minutes."]}}